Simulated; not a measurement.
{"formula": "CaPb2SnSe4", "space_group": "P2/m", "property": "relaxed structure and formation energy", "method": {"name": "r²SCAN+rVV10", "program": "dft"}, "notes": ["A learned potential took the relaxation's first steps, and DFT finished it. No distortion of lower symmetry was looked for, except any that an order of spins or orbitals brings, so the crystal may be unstable against one.", "The hull is built from a list of measured and predicted phases of these elements, in the same method. Most of those were relaxed by a learned potential and then loosely by DFT, which in a few left the potential's cell as it was.", "Without spin–orbit coupling, which lowers free atoms of Tl, Pb, Bi and Po, the cohesive energy is too high.", "A label such as Pb1 counts that element's sites, in the structure's order.", "The formation energy is relative to fcc Ca, fcc Pb, grey Sn and trigonal Se.", "Our list of phases has no other structure of this formula, so none was compared.", "Without spin–orbit coupling, the gap in r²SCAN+rVV10 of a compound of Pb, Bi or Po can be far wider than the real one, as it is in PbTe and Bi₂Te₃.", "With spin–orbit coupling a gap in r²SCAN+rVV10 is usually too narrow, so it needn't be nearer the real one than the gap without."], "caution": "Some of these results are doubtful; see the notes after them.", "structure": {"cell": {"a": 7.42, "b": 4.27, "c": 7.425, "beta": 109.33}, "sites": [["Ca", "1a", 0, 0, 0], ["Pb", "1e", 0.5, 0.5, 0], ["Pb", "1g", 0.5, 0, 0.5], ["Sn", "1f", 0, 0.5, 0.5], ["Se", "2m", 0.2396, 0, 0.7491], ["Se", "2n", 0.2377, 0.5, 0.2437]], "relaxed_in": "r²SCAN+rVV10", "before_relaxation": {"source": "a calculated one from the Alexandria database", "space_group": "P2/m", "cell": {"a": 7.497, "b": 4.319, "c": 7.5, "beta": 109.38}, "sites": [["Ca", "1a", 0, 0, 0], ["Pb", "1e", 0.5, 0.5, 0], ["Pb", "1g", 0.5, 0, 0.5], ["Sn", "1f", 0, 0.5, 0.5], ["Se", "2m", 0.2397, 0, 0.7492], ["Se", "2n", 0.2377, 0.5, 0.2436]]}}, "values": {"formation_energy_eV_per_atom": -1.012, "energy_above_hull_meV_per_atom": 26, "cohesive_energy_eV_per_atom": 3.85, "band_gap_eV": 0.27, "gap_is_direct": false, "least_direct_gap_eV": 0.32, "density_g_per_cm3": 6.65, "volume_Å3_per_atom": 27.75, "magnetic_order": "none", "formation_energy_with_spin_orbit_eV_per_atom": -0.955, "band_gap_with_spin_orbit_eV": 0.0, "states_at_fermi_level_with_spin_orbit_per_eV_per_atom": null, "dimensions_of_bonding": 3, "is_polar": false, "nearest_neighbours_Å": {"Ca–Se": 2.97, "Sn–Se": 2.99, "Pb–Se": 3.06}, "neighbours": {"Ca": "6 Se at 2.97 Å [CaSe₆ octahedron]", "Pb1": "6 Se (4 at 3.06 and 2 at 3.07 Å) [PbSe₆ octahedron]", "Pb2": "6 Se (4 at 3.08 and 2 at 3.09 Å) [PbSe₆ octahedron]", "Sn": "6 Se at 2.99 Å [SnSe₆ octahedron]", "Se1": "1 Ca at 2.97 Å, 2 Sn at 2.99 Å and 3 Pb (2 at 3.06 and 1 at 3.09 Å)", "Se2": "2 Ca at 2.97 Å, 1 Sn at 2.99 Å and 3 Pb (1 at 3.07 and 2 at 3.08 Å)"}, "lowest_mixture_of_other_formulas": [{"formula": "PbSe", "space_group": "Fm-3m", "share_of_atoms": 0.5, "formation_energy_eV_per_atom": -0.669, "structure_is_from": "the Materials Project"}, {"formula": "CaSe", "space_group": "Fm-3m", "share_of_atoms": 0.25, "formation_energy_eV_per_atom": -2.337, "structure_is_from": "the Materials Project"}, {"formula": "SnSe", "space_group": "Pnma", "share_of_atoms": 0.25, "formation_energy_eV_per_atom": -0.478, "structure_is_from": "the Materials Project"}], "energy_above_that_mixture_meV_per_atom": 26}, "notes_on_the_results": {"notes": ["The values with spin–orbit coupling rest on a further run, with no atom moved. All the others leave it out. In our tests on four compounds of Pb, formation energies lay 0.12 eV per atom below measured enthalpies on average without the coupling, and 0.03 below with it. Its states at the Fermi level have no value with spin–orbit coupling, since the mesh of k-points doesn't resolve so few.", "With a gap as narrow as this crystal's, r²SCAN+rVV10 can put the wrong valley lowest, as it does in Ge.", "Through its 6 Se, Ca shares edges with 2 Ca, 6 Pb and 4 Sn, and corners with 6 Pb. Through its 6 Se, Pb1 shares edges with 4 Ca, 6 Pb and 2 Sn, and corners with 6 Sn. Through its 6 Se, Pb2 shares edges with 2 Ca, 6 Pb and 4 Sn, and corners with 6 Ca. Through its 6 Se, Sn shares edges with 4 Ca, 6 Pb and 2 Sn, and corners with 6 Pb.", "No moments survive from a start with parallel spins.", "The band gap is indirect, from Γ to the zone-boundary point k = (0.5, 0.5, −0.5). The least direct gap lies at Γ. Here k is in the reciprocal axes of the conventional cell.", "With spin–orbit coupling it has no gap, as the valence and conduction bands touch."], "on_the_method": {"known_error": "On compounds with a large volume per atom in our tests, it missed measured formation enthalpies by 0.06 eV per atom and volumes by 1.7% on average. Its competing phases and elements may have used any of our builds. Put on one zero, their energies agreed within 0.13 meV per atom in nine of ten, but about one magnetic run in fifty ended in another state."}}, "run_times": {"relaxation_and_ground_state": ["The learned potential PET-MAD, first guess at the structure, which DFT may not use (8 atoms): 17 s on 4 vCPUs (AMD EPYC).", "r²SCAN+rVV10 single point, 5 runs (8 atoms): from 13 s (54 k-points, light settings) to 20 s (168 k-points) on 4 vCPUs (Intel Xeon), summing to 81 s.", "r²SCAN+rVV10 relaxation (8 atoms, 80 k-points, 5 steps): 9 s on 16 vCPUs (Intel Xeon).", "r²SCAN+rVV10 single point with band energies (8 atoms, 120 k-points, bands at 191 k-points): 15 s on 16 vCPUs (Intel Xeon).", "r²SCAN+rVV10 single point with band energies, 2 runs (8 atoms, 120 k-points): 14 s (bands at 5 k-points) and 19 s (bands at 31 k-points) on 4 vCPUs (Intel Xeon).", "r²SCAN+rVV10+SOC single point with band energies (8 atoms, 54 k-points, bands at 10 k-points): 11 s on 16 vCPUs (Intel Xeon).", "r²SCAN+rVV10+SOC single point with density of states (8 atoms, 80 k-points, 640-point k-mesh for the density of states): 2.3 min on 16 vCPUs (Intel Xeon).", "Together these used 55 vCPU-minutes."]}}